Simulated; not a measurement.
{"layers_of": "CH3CH(CH2)CH3", "formula": "C4H9", "series": "Only the coverage changes.", "abbreviations": {"CH3CH(CH2)CH3": "isobutyl, C4H9"}, "face": "η₂-CuAl(001)", "about": "Part of a network of reactions for the thermal atomic layer deposition of CuAl on itself. The slab was cut from the crystal at rev-vdW-DF2's lattice (a = 12.064, b = 4.085, c = 6.914 Å), and is 11.3 Å thick, with its lowest 70% of atoms held and Al and Cu outermost. That cell is monoclinic, with β = 124.9°. In rev-vdW-DF2 it had the lowest surface energy of 43 endings of 6 low-index faces that aren't polar, each in its smallest cell, at chemical potentials midway between those of the film's equilibria with its two neighbouring solids. In rev-vdW-DF2's tests of this slab with Cl, CO and an adatom, a finer k-mesh than the energies' moved an energy of adsorption by up to 0.02 eV (1.6%), a wider cell (where the site was the same) by 0.01 eV (1.1%), and more held layers by 0.05 eV (3.6%), where the percentages are of those energies' mean size. The film is taken to be this form of the crystal, though it may grow in another, or be amorphous.", "method": "Plane-wave PAW DFT in our DFT code. rev-vdW-DF2 made the structures and vibrations, from starts that learned potentials proposed, and r²SCAN+rVV10, optB88-vdW and RPBE are single points on those structures. optB88-vdW is close kin to rev-vdW-DF2, so their agreement shows little. RPBE has no dispersion, so it binds large fragments too weakly, to the slab and to each other. A star marks what is adsorbed. Energies are electronic, with no zero-point energy unless they say so. PET-MAD ran with D3 dispersion. The slab is Al60Cu55, with its lowest 80 atoms held, in a cell of 1.23 nm² by 30 Å, with a dipole correction. Its k-mesh is 2×2 shifted for structures and 3×3 shifted for energies, which are extrapolated from a Gaussian smearing of 0.2 eV. Each energy had a search for lower electronic states. rev-vdW-DF2's also tested for a magnet, and the other methods have spin only where it found one. Each layer is the lowest that was found with every copy whole and touching the slab, and with no atom of the slab over about 1.8 Å from its site. It has to repeat with the cell, so an order that doesn't fit is missed. Copies may not come within bonding distance, of about 1.25 single bonds, except by metal, Si or B atoms, or as bare P. Nothing here tests a layer against breaking up, or against a compound of the film.", "known_errors": ["Against 9 binding energies of H, O and small molecules on Ru, Rh and Ir, derived from measurements, the mean absolute error was 0.33 eV (29% of the mean size) in rev-vdW-DF2, 0.49 (43%) in r²SCAN+rVV10, 0.33 (29%) in optB88-vdW and 0.29 (25%) in RPBE. In rev-vdW-DF2, all of them were too strong. RPBE's error is mostly that of NH₃ and two alkanes, which it binds too weakly or not at all. In rev-vdW-DF2, 7 differences between them of over 0.2 eV (0.61 on average) were 25% off, and 100% had the right sign. So rev-vdW-DF2 missed our pass mark (0.2 eV and 25%, with differences under 50% off and 85% right in sign). Trends between faces are barely tested. No measured case had a halogen, a precursor or a large ligand, or was on Mo or a compound.", "Against the 7 densest layers seen in vacuum on Ru and Rh, the mean absolute error was 0.10 of a layer (17% of the mean size) in rev-vdW-DF2, 0.14 (23%) in r²SCAN+rVV10, 0.10 (17%) in optB88-vdW and 0.08 (14%) in RPBE. Ours end where one more molecule binds by under 30 kT, partly at assumed temperatures, and Cl's and Br's were 56% and 31% too dense in rev-vdW-DF2, though slow sticking may limit the measured ones. Against 2 measured falls of binding with coverage on Ru, the mean absolute error was 0.18 eV (41% of the mean size) in rev-vdW-DF2, 0.15 (34%) in r²SCAN+rVV10, 0.18 (40%) in optB88-vdW and 0.07 (16%) in RPBE. So rev-vdW-DF2 met our pass mark (20% in the layers, and 0.2 eV and 50% in the falls). No measured case was of a large ligand, or on Mo or a compound.", "For 42 random fragments and faces, a search twice as long from another seed differed by 0.010 eV a copy on average over 216 counts (4% of their mean change with coverage), and 0.24 at worst, where no atom of the slab had moved by over 0.8 Å. Where one had, it was 0.037 eV a copy on average over 69 counts (11% of their mean change with coverage), and 0.23 at worst.", "In 54 random cases with no spin in the narrower cells, VASP's r²SCAN+rVV10 gave the changes in a copy's mean energy with coverage within 0.011 eV of this program's on average (2.4% of their mean size), and 0.05 eV at worst."], "search": "At each count the learned potential PET-MAD began 64 to 96 relaxations, of ordered and random arrangements and of changes to the lowest. Another learned potential also ranked the lowest, with short anneals. DFT relaxed up to 5 of each count, and a lower one may exist.", "reaction": "4 CH4(g) → CH3CH(CH2)CH3* + 3.5 H2(g)", "how_to_read": "A further copy's energy is the mean for those added since the row before. Structures have z from the clean slab's highest atom, and leave out H. Distances between copies leave out H.", "clean_face_in_rev-vdW-DF2": {"sides_Å": [[11.86, 0.0], [-5.73, 10.39]], "repeats_of_its_smallest_cell": 5, "work_function_eV": 4.09, "highest_atoms_Å": "Cu -0.30 7.53 -1.24; Cu -3.82 9.61 -1.24; Cu 3.22 5.45 -1.24; Cu 6.74 3.37 -1.24; Cu 10.25 1.30 -1.24; Cu 7.70 0.99 -1.13; Cu 4.18 3.06 -1.13; Cu 5.49 9.30 -1.13; Cu -2.85 7.22 -1.13; Cu 0.66 5.14 -1.13; Al -1.62 9.31 -0.19; Al 0.59 1.00 -0.19; Al 1.90 7.24 -0.19; Al 5.42 5.16 -0.19; Al 8.94 3.08 -0.19; Cu 0.84 9.46 -0.05; Cu 3.05 1.15 -0.05; Cu 4.36 7.38 -0.05; Cu 7.88 5.30 -0.05; Cu -0.47 3.23 -0.05; Al 5.52 1.32 0.00; Al 2.00 3.39 0.00; Al 3.31 9.63 0.00; Al 6.83 7.55 0.00; Al -1.51 5.47 0.00"}, "layers": [{"copies": 1, "per_nm²": 0.8, "each_further_copy_eV": {"rev-vdW-DF2": 1.69, "r²SCAN+rVV10": 2.0, "optB88-vdW": 1.58, "RPBE": 2.86, "range": "1.28 eV, 63% of their mean size (0.42 eV without RPBE)", "signs": "agree"}, "in_rev-vdW-DF2": {"copies_by_their_bonds": {"C to 1 Al": 1}, "bonds_to_the_slab_Å": {"C–Al": "2.02"}, "mean_bader_charge_e": -0.75, "work_function_eV": 4.05, "largest_move_of_a_slab_atom_Å": 0.38, "structure_Å": "C 9.47 0.09 2.19; C 10.92 0.12 2.68; C 11.33 -1.21 3.32; C 11.21 1.30 3.61"}}, {"copies": 2, "per_nm²": 1.6, "each_further_copy_eV": {"rev-vdW-DF2": 1.69, "r²SCAN+rVV10": 2.02, "optB88-vdW": 1.54, "RPBE": 2.95, "range": "1.41 eV, 69% of their mean size (0.48 eV without RPBE)", "signs": "agree"}, "mean_of_all_copies_eV": {"rev-vdW-DF2": 1.69, "r²SCAN+rVV10": 2.01, "optB88-vdW": 1.56, "RPBE": 2.9}, "in_rev-vdW-DF2": {"copies_by_their_bonds": {"C to 1 Al": 2}, "bonds_to_the_slab_Å": {"C–Al": "2.01"}, "to_the_nearest_other_copy_Å": "4.10", "mean_bader_charge_e": -0.75, "work_function_eV": 4.06, "largest_move_of_a_slab_atom_Å": 0.38, "structure_Å": "C 2.42 4.22 2.20; C 3.88 4.28 2.68; C 4.32 2.97 3.31; C 4.13 5.47 3.62; C 7.35 8.32 2.20; C 6.71 9.62 2.68; C 5.34 9.37 3.31; C 7.62 10.42 3.62"}}, {"copies": 3, "per_nm²": 2.4, "each_further_copy_eV": {"rev-vdW-DF2": 1.79, "r²SCAN+rVV10": 2.1, "optB88-vdW": 1.62, "RPBE": 3.06, "range": "1.44 eV, 67% of their mean size (0.48 eV without RPBE)", "signs": "agree"}, "mean_of_all_copies_eV": {"rev-vdW-DF2": 1.72, "r²SCAN+rVV10": 2.04, "optB88-vdW": 1.58, "RPBE": 2.96}, "in_rev-vdW-DF2": {"copies_by_their_bonds": {"C to 1 Al": 3}, "bonds_to_the_slab_Å": {"C–Al": "2.01 to 2.02"}, "to_the_nearest_other_copy_Å": "3.83 to 4.14", "mean_bader_charge_e": -0.74, "work_function_eV": 4.04, "largest_move_of_a_slab_atom_Å": 0.42, "structure_Å": "C 7.39 8.35 2.18; C 6.73 9.64 2.67; C 5.37 9.38 3.31; C 7.64 10.46 3.58; C 5.67 2.08 2.30; C 6.67 1.54 3.33; C 8.11 1.96 3.01; C 6.57 0.02 3.48; C 2.50 4.22 2.20; C 1.76 5.47 2.68; C 0.40 5.13 3.29; C 2.60 6.33 3.63"}}, {"copies": 4, "per_nm²": 3.2, "each_further_copy_eV": {"rev-vdW-DF2": 1.81, "r²SCAN+rVV10": 2.12, "optB88-vdW": 1.62, "RPBE": 3.17, "range": "1.55 eV, 71% of their mean size (0.50 eV without RPBE)", "signs": "agree"}, "mean_of_all_copies_eV": {"rev-vdW-DF2": 1.74, "r²SCAN+rVV10": 2.06, "optB88-vdW": 1.59, "RPBE": 3.01}, "in_rev-vdW-DF2": {"copies_by_their_bonds": {"C to 1 Al": 4}, "bonds_to_the_slab_Å": {"C–Al": "2.00 to 2.01"}, "to_the_nearest_other_copy_Å": "3.83 to 3.96", "mean_bader_charge_e": -0.72, "work_function_eV": 4.22, "largest_move_of_a_slab_atom_Å": 0.45, "structure_Å": "C 9.53 -0.35 2.35; C 10.41 0.79 2.88; C 9.62 2.09 3.02; C 11.06 0.45 4.23; C 2.46 4.22 2.21; C 1.82 5.54 2.65; C 0.43 5.35 3.24; C 2.72 6.35 3.58; C 7.23 8.17 2.25; C 8.38 7.48 3.01; C 8.07 6.00 3.26; C 8.66 8.19 4.34; C 5.78 2.06 2.26; C 4.98 1.21 3.26; C 4.76 1.95 4.59; C 5.67 -0.13 3.52"}}, {"copies": 5, "per_nm²": 4.1, "each_further_copy_eV": {"rev-vdW-DF2": 2.27, "r²SCAN+rVV10": 2.53, "optB88-vdW": 2.04, "RPBE": 3.92, "range": "1.88 eV, 70% of their mean size (0.49 eV without RPBE)", "signs": "agree"}, "mean_of_all_copies_eV": {"rev-vdW-DF2": 1.85, "r²SCAN+rVV10": 2.15, "optB88-vdW": 1.68, "RPBE": 3.19}, "in_rev-vdW-DF2": {"copies_by_their_bonds": {"C to 1 Al": 5}, "bonds_to_the_slab_Å": {"C–Al": "2.00 to 2.01"}, "to_the_nearest_other_copy_Å": "3.53 to 3.57", "mean_bader_charge_e": -0.7, "work_function_eV": 4.43, "largest_move_of_a_slab_atom_Å": 0.44, "structure_Å": "C -1.12 6.20 2.26; C -2.28 5.99 3.25; C -2.51 4.53 3.63; C -2.06 6.83 4.52; C 5.96 2.16 2.20; C 4.86 1.82 3.22; C 5.03 2.65 4.50; C 4.74 0.34 3.57; C 7.16 8.48 2.21; C 6.12 8.05 3.25; C 6.27 8.88 4.54; C 6.11 6.56 3.59; C 9.33 0.06 2.25; C 8.28 -0.44 3.25; C 8.31 -1.95 3.54; C 8.39 0.33 4.57; C 2.30 4.26 2.27; C 1.75 3.49 3.49; C 0.48 2.69 3.19; C 1.56 4.43 4.69"}}, {"copies": 6, "per_nm²": 4.9, "each_further_copy_eV": {"rev-vdW-DF2": 3.53, "r²SCAN+rVV10": 3.74, "optB88-vdW": 3.35, "RPBE": 5.85, "range": "2.50 eV, 61% of their mean size (0.39 eV without RPBE)", "signs": "agree"}, "mean_of_all_copies_eV": {"rev-vdW-DF2": 2.13, "r²SCAN+rVV10": 2.42, "optB88-vdW": 1.96, "RPBE": 3.64}, "in_rev-vdW-DF2": {"copies_by_their_bonds": {"C to 1 Al": 6}, "bonds_to_the_slab_Å": {"C–Al": "2.00 to 2.04"}, "to_the_nearest_other_copy_Å": "3.21 to 3.37", "mean_bader_charge_e": -0.69, "work_function_eV": 4.34, "largest_move_of_a_slab_atom_Å": 0.65, "structure_Å": "C 3.92 9.34 2.21; C 3.00 9.45 3.43; C 1.73 8.65 3.23; C 3.66 8.99 4.74; C 5.91 2.19 2.15; C 5.93 1.26 3.36; C 4.61 0.53 3.57; C 6.34 2.00 4.64; C -0.96 6.61 2.15; C -1.62 6.28 3.50; C -1.55 4.80 3.84; C -1.05 7.09 4.66; C 7.29 7.87 2.23; C 6.67 6.85 3.20; C 6.93 7.20 4.67; C 7.10 5.40 2.89; C 1.84 4.32 2.26; C 2.78 4.12 3.46; C 3.94 5.09 3.34; C 2.10 4.34 4.82; C 1.12 0.82 2.40; C 0.36 0.57 3.71; C 1.30 0.55 4.92; C -0.74 1.60 3.91"}}, {"copies": 7, "per_nm²": 5.7, "each_further_copy_eV": {"rev-vdW-DF2": 4.21, "r²SCAN+rVV10": 4.46, "optB88-vdW": 4.02, "RPBE": 6.91, "range": "2.89 eV, 59% of their mean size (0.44 eV without RPBE)", "signs": "agree"}, "mean_of_all_copies_eV": {"rev-vdW-DF2": 2.43, "r²SCAN+rVV10": 2.71, "optB88-vdW": 2.25, "RPBE": 4.1}, "in_rev-vdW-DF2": {"copies_by_their_bonds": {"C to 1 Al": 7}, "bonds_to_the_slab_Å": {"C–Al": "2.00 to 2.06"}, "to_the_nearest_other_copy_Å": "3.11 to 3.31", "mean_bader_charge_e": -0.69, "work_function_eV": 4.34, "largest_move_of_a_slab_atom_Å": 0.8, "structure_Å": "C 8.77 2.72 2.24; C 7.95 3.72 3.06; C 7.96 3.40 4.56; C 6.49 3.86 2.63; C 3.77 9.74 2.26; C 2.74 9.12 3.21; C 2.65 7.60 2.98; C 2.96 9.43 4.70; C 0.53 1.26 2.57; C 0.16 0.72 3.99; C -0.96 1.50 4.67; C 1.34 0.76 4.97; C -0.56 6.36 2.11; C -1.20 6.68 3.46; C -1.53 5.46 4.34; C -0.37 7.65 4.32; C 3.04 4.24 2.23; C 2.68 3.74 3.64; C 1.33 4.27 4.08; C 3.69 4.10 4.74; C 5.88 0.87 2.03; C 4.74 0.81 3.05; C 5.23 0.74 4.50; C 3.82 -0.35 2.69; C 7.41 8.11 2.27; C 7.13 7.21 3.48; C 7.68 7.75 4.82; C 5.65 6.97 3.68"}}, {"copies": 8, "per_nm²": 6.5, "mean_of_all_copies_eV": {"rev-vdW-DF2": 3.0, "r²SCAN+rVV10": 3.28, "optB88-vdW": 2.84, "RPBE": 4.84}, "in_rev-vdW-DF2": {"copies_by_their_bonds": {"C to 1 Al": 8}, "bonds_to_the_slab_Å": {"C–Al": "2.00 to 2.10"}, "to_the_nearest_other_copy_Å": "2.93 to 3.19", "mean_bader_charge_e": -0.67, "work_function_eV": 4.29, "largest_move_of_a_slab_atom_Å": 0.95, "structure_Å": "C 0.27 1.31 2.39; C 0.45 0.84 3.87; C -0.83 1.01 4.69; C 1.51 1.58 4.70; C -0.77 6.86 1.75; C -1.57 7.00 3.05; C -2.69 5.97 3.04; C -0.77 7.04 4.39; C 5.91 4.60 2.25; C 4.96 4.91 3.40; C 4.34 6.26 3.05; C 5.50 4.80 4.83; C 3.67 9.47 2.29; C 2.49 9.53 3.26; C 1.39 8.66 2.73; C 2.64 9.11 4.75; C 5.72 1.24 2.27; C 4.54 1.15 3.23; C 4.84 0.65 4.66; C 3.51 0.21 2.63; C 8.98 2.67 2.78; C 8.34 3.15 4.14; C 9.26 3.86 5.17; C 7.71 2.03 4.95; C 7.11 8.36 2.50; C 6.96 7.83 3.97; C 8.08 8.21 4.96; C 5.69 8.24 4.73; C 2.40 3.87 2.04; C 1.60 4.70 3.05; C 2.07 4.75 4.53; C 0.15 4.27 3.07"}}], "denser_layers": "With 10 copies DFT's relaxations left no such layer: one of the slab's atoms left its site (2 starts). Beyond 7 in the cell further copies bind over 3.5 eV more weakly than a lone one in rev-vdW-DF2, so those rows are forced packings. A real layer may saturate well before that, or take up more by rebuilding the face further.", "whether_the_methods_agree_on_further_copies": {"margin_eV": 0.05, "on_each_member's_sign": {"agree": 7, "disagree": 0}, "on_each_pair's_order": {"agree": 17, "disagree": 0, "too_close_to_tell": 4}}, "doubts": ["Some of these results are doubtful; see the notes after them."], "notes_on_the_results": {"doubts": ["With 8 in the cell, atoms of the slab move by up to 0.9 Å, which the listed structures don't show. So those energies include a lifting of atoms or a rebuilding of the face, which wasn't searched for itself. They can lie several eV a cell above the lowest, so no further copy's energy is listed between such a row and the next."]}, "run_times": ["a search for a fragment's layers with the learned potential PET-MAD (245 atoms): 9,511 s on 16 vCPUs (AMD EPYC).", "anneals by molecular dynamics, and relaxations with a learned potential, and not DFT, 9 runs (128 to 245 atoms): 34 to 139 s each on one shared H100.", "relaxations with a learned potential, and not DFT, 9 runs (128 to 245 atoms): 1 to 3 s each on one shared H100.", "rev-vdW-DF2 relaxation of a slab in our DFT code, 37 runs (115 to 245 atoms): 77 to 3,705 s each on 16 vCPUs (AMD EPYC, Intel Xeon).", "rev-vdW-DF2 single point on a slab in our DFT code, with a search for lower electronic states, 8 runs (115 to 193 atoms): 36 to 943 s each on 16 vCPUs (AMD EPYC, Intel Xeon).", "r²SCAN+rVV10 single point on a slab in our DFT code, with a search for lower electronic states, 7 runs (115 to 193 atoms): 206 to 398 s each on 16 vCPUs (AMD EPYC, Intel Xeon).", "optB88-vdW single point on a slab in our DFT code, with a search for lower electronic states, 7 runs (115 to 193 atoms): 72 to 173 s each on 16 vCPUs (AMD EPYC, Intel Xeon).", "RPBE single point on a slab in our DFT code, with a search for lower electronic states, 7 runs (115 to 193 atoms): 62 to 101 s each on 16 vCPUs (AMD EPYC, Intel Xeon).", "rev-vdW-DF2 single point on a slab in our DFT code, with a search for lower electronic states, 2 runs (206 to 219 atoms): 290 to 391 s each on 32 vCPUs (AMD EPYC).", "r²SCAN+rVV10 single point on a slab in our DFT code, with a search for lower electronic states, 2 runs (206 to 219 atoms): 196 to 530 s each on 32 vCPUs (AMD EPYC, Intel Xeon).", "optB88-vdW single point on a slab in our DFT code, with a search for lower electronic states, 2 runs (206 to 219 atoms): 61 to 71 s each on 32 vCPUs (AMD EPYC, Intel Xeon).", "RPBE single point on a slab in our DFT code, with a search for lower electronic states, 2 runs (206 to 219 atoms): 47 to 126 s each on 32 vCPUs (AMD EPYC, Intel Xeon)."]}